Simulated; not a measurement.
{"formula": "BaO2", "space_group": "C2/c", "property": "dielectric response", "method": {"name": "r²SCAN perturbation theory, at 0 K", "program": "dft", "known_error": "In our tests against measurements, in r²SCAN, electronic permittivities of main-group and closed-shell compounds were typically 4% too high (65 crystals), and static ones under 20 were 4% off (85, mostly measured at room temperature)."}, "notes": ["The indices and the reflectance, at normal incidence, hold well below the gap and above the vibrations, and the polarisability is by Clausius and Mossotti's relation. A single permittivity is a mean over directions, and the single index and the reflectance follow from the mean electronic permittivity. The principal indices are listed lowest first, and the birefringence is their spread.", "Tensors have x along a and y in the plane of a and b, and a Born tensor is that of the atom at its site's listed position, with a row for each direction of the field.", "The listed frequencies are harmonic, at Γ and transverse, with each degenerate set given once. Stability away from Γ wasn't calculated.", "The remaining notes are on the crystal's structure and ground state.", "The gap in r²SCAN is typically 20 to 30% too narrow, by our tests."], "values": {"static_permittivity": 15.7, "electronic_permittivity": 3.52, "ionic_permittivity": 12.2, "refractive_index": 1.88, "principal_refractive_indices": [1.848, 1.882, 1.896], "birefringence": 0.048, "reflectance_below_the_gap": 0.093, "electronic_polarisability_Å3_per_formula_unit": 5.42, "static_permittivity_tensor": [[14.3, 0, 2.3], [0, 14.6, 0], [2.3, 0, 18.1]], "electronic_permittivity_tensor": [[3.46, 0, 0.06], [0, 3.6, 0], [0.06, 0, 3.5]], "born_charges_e": [{"site": "Ba", "mean": 2.88, "tensor": [[2.93, 0, -0.05], [0, 2.93, 0], [-0.04, 0, 2.79]]}, {"site": "O", "mean": -1.44, "tensor": [[-1.47, 0.02, 0.03], [0, -1.47, 0.01], [0.02, 0.12, -1.39]]}], "infrared_active_frequencies_cm-1": [117, 155, 182, 227, 232, 310], "permittivity_that_each_adds": [4.51, 3.12, 3.21, 0.43, 0.76, 0.12], "other_optical_frequencies_cm-1": [69, 85, 135, 143, 181, 227, 228, 938, 939], "highest_polar_longitudinal_frequency_cm-1": 372}, "measured": ["Measured on BaO2 (I4/mmm): highest zone-centre phonon 843 cm⁻¹ (powder, Raman).", "Measured on BaO2 (I4/mmm): refractive index 1.85 (at 589 nm, greatest principal value).", "Measured on BaO2 (I4/mmm): refractive index 1.775 (at 589 nm, middle principal value).", "Measured on BaO2 (C11, I4/mmm): static permittivity 10.7 (at 2 MHz).", "Measured on BaO2 (I4/mmm): static permittivity 10.7 (298 K, at 2 MHz)."], "structure": {"cell": {"a": 6.978, "b": 4.308, "c": 6.764, "beta": 101.95}, "sites": [["Ba", "4e", 0, 0.1712, 0.25], ["O", "8f", 0.1882, 0.371, 0.9433]], "relaxed_in": "r²SCAN", "starting_structure": "a calculated one from the Alexandria database"}, "ground_state": {"method": "r²SCAN", "program": "dft", "energy_above_hull_meV_per_atom": 32, "magnetic_order": "none"}, "notes_on_the_results": {"notes": ["Of the 12.2 that the ions add to the mean permittivity, 4.51 comes from the vibration at 117 cm⁻¹ (kinetic energy 87% O and 13% Ba), 3.21 from that at 182 cm⁻¹ (82% O and 18% Ba) and 3.12 from that at 155 cm⁻¹ (87% O and 13% Ba). The polar vibrations' mean frequency, weighted by what each adds and taken over inverse squares, is 145 cm⁻¹.", "The lowest optical vibration's kinetic energy is 95% Ba, and the highest one's 100% O.", "The structure's symmetry forbids piezoelectricity.", "The remaining notes are on the crystal's structure and ground state.", "The crystal lies 32 meV per atom above another structure of this formula, a measured one (COD 9013413) in space group I4/mmm."]}, "run_times": {"this_property": ["r²SCAN DFPT Γ-point phonons, permittivity and Born charges with their ground state (6 atoms, 96 k-points, further k-points of its own for the field's response): 13 s on 16 vCPUs (AMD EPYC)."]}}